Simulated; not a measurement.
{"formula": "Sc4BBr3Cl2", "space_group": "C2/m", "property": "relaxed structure and formation energy", "method": {"name": "r²SCAN", "program": "dft", "known_error": "On oxides and halides in our tests, it missed measured formation enthalpies by 0.07 eV per atom and volumes by 1% on average. Its competing phases and elements may have used any of our builds. Put on one zero, their energies agreed within 0.13 meV per atom in nine of ten, but about one magnetic run in fifty ended in another state."}, "notes": ["A learned potential took the relaxation's first steps, and DFT finished it. No distortion of lower symmetry was looked for, except any that an order of spins or orbitals brings, so the crystal may be unstable against one.", "The hull is built from a list of measured and predicted phases of these elements, in the same method. Most of those were relaxed by a learned potential and then loosely by DFT, which in a few left the potential's cell as it was.", "In our tests the cohesive energies of 22 transition metals missed by 0.4 eV per atom on average, and a compound carries its elements' errors in proportion.", "The states at the Fermi level are averaged over about 0.1 eV.", "A label such as Sc1 counts that element's sites, in the structure's order.", "Our list of phases has no other structure of this formula, so none was compared."], "values": {"formation_energy_eV_per_atom": -1.698, "energy_above_hull_meV_per_atom": 0, "cohesive_energy_eV_per_atom": 4.59, "band_gap_eV": 0.0, "states_at_fermi_level_per_eV_per_atom": 0.42, "unenhanced_sommerfeld_coefficient_mJ_per_K2_per_mol_of_atoms": 1.0, "density_g_per_cm3": 3.67, "volume_Å3_per_atom": 22.7, "magnetic_order": "none", "dimensions_of_bonding": 3, "is_polar": false, "nearest_neighbours_Å": {"Sc–B": 2.29, "Sc–Cl": 2.57, "Sc–Br": 2.75}, "neighbours": {"Sc1": "1 B at 2.29 Å, 2 Cl at 2.57 Å, 3 Br (2 at 2.75 and 1 at 3.08 Å) and 4 Sc (2 at 3.28 and 2 at 3.35 Å) [ScBCl₂Br₃ octahedron, uneven bonds, angles 80 to 100°]", "Sc2": "2 B at 2.40 Å, 1 Cl at 2.62 Å, 3 Br (1 at 2.84 and 2 at 2.90 Å) and 5 Sc (1 at 3.11, 2 at 3.28 and 2 at 3.35 Å) [ScB₂ClBr₃ octahedron, angles 78 to 99°]", "B": "6 Sc (2 at 2.29 and 4 at 2.40 Å)", "Br1": "4 Sc at 2.90 Å", "Br2": "4 Sc (2 at 2.75, 1 at 2.84 and 1 at 3.08 Å)", "Cl": "3 Sc (2 at 2.57 and 1 at 2.62 Å)"}, "lowest_mixture_of_other_formulas": [{"formula": "Sc4BBr5", "space_group": "C2/m", "share_of_atoms": 0.5, "formation_energy_eV_per_atom": -1.561, "structure_is_from": "OQMD"}, {"formula": "Sc4BBrCl4", "space_group": "C2/m", "share_of_atoms": 0.5, "formation_energy_eV_per_atom": -1.836, "structure_is_from": "OQMD"}], "energy_above_that_mixture_meV_per_atom": 0}, "structure": {"cell": {"a": 16.735, "b": 3.644, "c": 7.622, "beta": 102.42}, "sites": [["Sc", "4i", 0.14, 0, 0.074], ["Sc", "4i", 0.5007, 0, 0.2045], ["B", "2a", 0, 0, 0], ["Br", "2c", 0, 0, 0.5], ["Br", "4i", 0.3282, 0, 0.1721], ["Cl", "4i", 0.3401, 0, 0.6831]], "relaxed_in": "r²SCAN", "before_relaxation": {"source": "a calculated one from the Open Quantum Materials Database", "space_group": "C2/m", "cell": {"a": 16.894, "b": 3.649, "c": 7.692, "beta": 102}, "sites": [["Sc", "4i", 0.1385, 0, 0.0723], ["Sc", "4i", 0.4999, 0, 0.2035], ["B", "2a", 0, 0, 0], ["Br", "2c", 0, 0, 0.5], ["Br", "4i", 0.3284, 0, 0.1716], ["Cl", "4i", 0.3421, 0, 0.6856]]}}, "notes_on_the_results": {"notes": ["Through its 3 Br and 2 Cl, Sc1 shares edges with 4 Sc, and corners with 5 Sc (Sc–Cl/Br–Sc 74 to 171°). Through its 3 Br and 1 Cl, Sc2 shares an edge with 1 Sc, and corners with 9 Sc (Sc–Cl/Br–Sc 74 to 180°). That count leaves out B.", "The formation energy is relative to hcp Sc (ferromagnetic in r²SCAN, unlike the real metal; the moments lower that metal by about 40 meV per Sc atom), α-rhombohedral B, solid Br₂ and Cl₂ molecules.", "The relaxed crystal is itself among the listed phases, one from OQMD.", "No lower state came from starting with parallel or opposed spins."]}, "run_times": {"relaxation_and_ground_state": ["The learned potential PET-MAD, first guess at the structure, which DFT may not use (10 atoms): 11 s on 4 vCPUs (AMD EPYC).", "r²SCAN single point, 9 runs (10 atoms): from 9 s (96 k-points, light settings) to 22 s (96 k-points, spin-polarised, light settings) on 4 vCPUs (AMD EPYC), summing to 2.2 min.", "r²SCAN single point, 3 runs: from 9 s (10 atoms, 450 k-points) to 14 s (20 atoms, 54 k-points, spin-polarised, light settings) on 16 vCPUs, summing to 36 s.", "r²SCAN relaxation (10 atoms, 200 k-points, 6 steps): 12 s on 16 vCPUs (AMD EPYC).", "r²SCAN single point with band energies (10 atoms, 225 k-points, bands at 282 k-points): 10 s on 16 vCPUs (AMD EPYC).", "Together these used 25 vCPU-minutes."]}}